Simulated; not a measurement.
{"material": "amorphous SiO₂/largely crystalline HfO₂ with an oxide layer of 50% Ge and 50% Ra", "family": "dipole layers between amorphous silica and largely crystalline hafnia", "design": {"dopant": "Ra", "codopant": "Ge", "share": 50}, "added_cations_1e14_per_cm2": {"Ge": 3.63, "Ra": 3.63}, "method": "Learned potentials made this structure. NEP89 quenched the two films, and PET-MAD relaxed them, and then, with every mass set to 25 u, melted the middle of the stack at 5000 K, held it at 3200 K for 4.5 ps, cooled it to 1400 K in 9 ps and then to 100 K, and relaxed it. r²SCAN at 500 eV (PAW, Γ point, dipole correction) then relaxed it for up to 12 steps, towards 0.12 eV/Å. Atoms tagged 0 stayed where the potentials put them, and those tagged 2 moved as one body. The undoped stacks' and crystalline oxides' values were calculated beforehand in the DFT code, with the same PAW files. A threshold shift is the vacuum step of a blank, which is the same stack with a layer of HfO₂, less this stack's.", "check_against_measurements": "This method missed its check: for six elements, differences between mean shifts were 0.32 V off, where 0.25 was allowed and predicting no change gives 0.44. That supports a large change's direction, and not its size. The other quantities are unchecked. No measured shift was compared for Ge. No measured shift was compared for Ra.", "limits": "There is no silicon channel, gate metal or fixed charge, and the layer was put at the interface by hand. The potentials have no explicit long-range electrostatics. PET-MAD's energies favour large dipoles more than r²SCAN's do, so it probably exaggerates differences between layers. The slab's free faces can set its gap. The melt's height is fixed by an assumed volume for each oxide, which the added thickness mostly repeats.", "note": "This is one small glass. Its step scatters from glass to glass by 0.6 to 1.2 V, depending on the layer, so only the mean of many is a prediction. A state's shares are as the DFT code divides it among the atoms, and another division would give other shares.", "zero_of_the_shifts": "The blank only adds HfO₂ to HfO₂, which should shift nothing, yet its vacuum step lies 0.26 ± 0.05 V from that of the stack with no layer, for an unknown cause. So the zero of these shifts is unsure by about that much, and those from the blank were mostly more negative than the measured ones.", "threshold_shift_of_all_cells_V": {"mean": -0.895, "standard_error": 0.082, "cells": 118, "mean_from_the_stack_with_no_layer": -0.644}, "r2SCAN": {"vacuum_step_hafnia_less_silica_eV": 0.704, "slab_gap_eV": 3.308, "highest_filled_state_shares": {"O": 0.94, "Si": 0.0, "Hf": 0.03, "Ge": 0.0, "Ra": 0.03}, "lowest_empty_state_shares": {"O": 0.71, "Si": 0.23, "Hf": 0.0, "Ge": 0.03, "Ra": 0.02}, "threshold_shift_V": -2.092, "largest_force_left_eV_per_angstrom": 0.076, "dopants": {"Ge": {"effective_coordination_number": 4.14, "oxygen_bond_angstrom": 1.777, "share_of_its_oxygens_on_Si": 0.14, "share_of_its_oxygens_on_Hf": 0.5}, "Ra": {"effective_coordination_number": 5.51, "oxygen_bond_angstrom": 2.806, "share_of_its_oxygens_on_Si": 0.05, "share_of_its_oxygens_on_Hf": 0.75}}, "Si_O_Si_bridges": 47, "oxygens_on_one_Si": 2, "O_O_bonds": 0}, "structure_from_the_learned_potentials": {"cell_angstrom": [10.5, 10.5, 30.0], "elements": "O O O Si O O Si Si O O O O O O Si O O Si Si O O O Si O O Si Si Si Si O O O Si Si O O O O O O O O O Si O Si O O O O O O Si Si Si O Si O Si O Si O O Si O Si Si O O O O O O O Hf O O O Hf O O O Hf O O O O Hf Hf Hf O Hf Hf Hf O Hf Hf O Hf O Hf Hf O O O Hf Hf O O O O O Hf O O O Hf O O O Hf Hf O Hf O Hf Hf O O O O O O O O O Hf O O O O O O O O Ge O Ra O Ge O O Ge O O Ra O Ge O O Ra O O Ra", "tags": "00101011101100111000011000001111010101111000110011001100011111110000110021212221121112122211212111211121221221111212221222212111111222112222121211111111111111111111", "positions_angstrom": [[1.993, 1.491, 9.023], [4.124, 2.274, 7.626], [2.3, 8.929, 12.488], [9.264, 4.665, 6.102], [8.89, 9.241, 10.417], [5.684, 2.677, 5.595], [4.899, 8.966, 9.277], [3.979, 4.144, 11.17], [8.033, 1.164, 10.254], [8.797, 4.752, 7.656], [7.533, 8.71, 12.576], [1.04, 5.709, 9.82], [2.145, 7.383, 8.086], [10.11, 0.345, 8.778], [5.844, 6.128, 9.765], [10.211, 8.576, 12.662], [3.577, 3.379, 9.858], [0.971, 0.713, 8.015], [4.201, 2.12, 6.02], [4.209, 0.537, 5.658], [8.827, 8.846, 6.111], [4.823, 3.086, 12.031], [8.66, 10.457, 9.35], [0.707, 1.694, 6.733], [6.186, 9.282, 6.091], [2.077, 8.446, 6.853], [9.853, 7.606, 6.421], [4.667, 9.713, 6.479], [4.988, 1.624, 12.701], [4.94, 8.481, 12.412], [5.179, 7.376, 8.885], [4.695, 5.498, 10.728], [0.854, 7.152, 9.051], [8.984, 4.101, 11.602], [7.365, 2.613, 7.725], [6.599, 4.92, 8.992], [4.688, 10.034, 8.067], [3.594, 9.146, 10.251], [1.182, 6.534, 12.326], [0.877, 8.206, 10.3], [3.93, 0.472, 12.262], [10.065, 7.369, 8.047], [2.804, 2.816, 5.447], [7.881, 3.848, 8.643], [6.468, 1.055, 12.387], [7.957, 1.387, 11.861], [1.689, 9.894, 7.458], [1.978, 3.761, 7.724], [0.099, 4.147, 11.716], [6.725, 6.924, 10.886], [3.549, 8.567, 6.178], [7.71, 10.076, 8.115], [3.708, 9.412, 11.847], [1.226, 5.217, 11.36], [2.926, 2.761, 8.593], [8.186, 3.61, 5.428], [1.425, 3.113, 6.339], [6.118, 9.373, 10.304], [8.94, 9.303, 12.03], [8.965, 0.325, 12.567], [6.334, 8.334, 11.561], [8.642, 3.777, 10.049], [4.872, 1.893, 14.285], [1.047, 8.091, 11.903], [9.304, 6.249, 5.685], [7.235, 2.443, 6.103], [7.643, 9.903, 6.504], [7.726, 0.898, 5.812], [8.406, 5.42, 12.324], [2.603, 4.556, 11.907], [0.268, 4.088, 5.768], [0.856, 7.983, 5.87], [8.291, 4.764, 24.519], [6.745, 4.249, 14.099], [1.747, 3.012, 24.143], [7.674, 4.708, 17.108], [8.289, 1.265, 24.515], [0.276, 10.013, 22.758], [9.662, 8.262, 23.044], [3.969, 2.519, 18.738], [5.108, 9.337, 16.546], [0.274, 3.014, 22.756], [5.499, 8.562, 18.324], [0.225, 4.417, 17.101], [9.375, 8.237, 20.824], [2.998, 10.02, 22.56], [4.132, 8.327, 20.984], [1.748, 10.013, 24.145], [1.748, 6.511, 24.139], [6.998, 6.512, 24.147], [0.815, 1.586, 17.378], [2.915, 2.852, 20.446], [4.414, 8.264, 23.041], [2.787, 9.886, 20.425], [3.042, 8.264, 24.511], [7.985, 9.946, 20.376], [7.935, 6.522, 20.506], [10.15, 7.784, 17.071], [6.994, 3.012, 24.144], [4.204, 1.246, 20.974], [7.975, 3.026, 20.481], [0.014, 4.757, 19.086], [0.599, 1.263, 24.571], [1.4, 9.901, 18.768], [3.042, 4.762, 24.509], [9.662, 1.263, 23.044], [0.236, 1.153, 19.271], [5.851, 8.266, 24.572], [5.524, 3.011, 22.753], [6.882, 1.235, 20.809], [9.405, 1.324, 20.875], [9.46, 4.679, 20.899], [5.462, 1.2, 19.365], [3.0, 6.514, 22.555], [1.599, 8.234, 20.583], [5.526, 6.514, 22.757], [4.409, 1.262, 23.044], [0.601, 4.765, 24.569], [6.906, 4.822, 20.367], [8.25, 10.013, 22.56], [6.997, 10.013, 24.143], [9.66, 4.763, 23.044], [8.292, 8.263, 24.517], [8.624, 6.509, 16.733], [0.601, 8.26, 24.57], [2.985, 6.729, 20.371], [0.123, 8.272, 19.04], [7.54, 6.973, 14.904], [6.744, 10.271, 18.668], [1.245, 2.905, 14.992], [6.755, 2.696, 18.745], [8.248, 6.513, 22.561], [0.276, 6.512, 22.75], [5.85, 4.762, 24.568], [9.124, 6.358, 18.882], [9.18, 2.936, 18.75], [4.413, 4.762, 23.039], [5.848, 1.262, 24.57], [2.995, 3.008, 22.556], [3.04, 1.264, 24.519], [1.186, 3.25, 19.595], [8.246, 3.016, 22.559], [1.701, 1.105, 20.654], [5.528, 10.014, 22.751], [4.276, 4.279, 15.653], [5.612, 3.366, 15.088], [8.97, 2.232, 16.137], [1.798, 5.378, 15.093], [3.705, 4.771, 20.712], [7.848, 2.982, 17.309], [6.402, 2.353, 16.301], [7.028, 7.526, 17.448], [8.012, 5.502, 14.073], [4.144, 10.15, 18.915], [9.404, 10.02, 18.939], [7.356, 9.774, 15.636], [4.086, 7.115, 18.699], [0.152, 2.798, 16.3], [8.443, 2.806, 12.384], [1.351, 6.23, 19.15], [3.16, 0.723, 16.457], [6.841, 8.17, 20.167], [9.471, 5.339, 15.018], [5.158, 4.87, 18.117]]}, "structure_after_r2SCAN": {"cell_angstrom": [10.5, 10.5, 30.0], "elements": "O O O Si O O Si Si O O O O O O Si O O Si Si O O O Si O O Si Si Si Si O O O Si Si O O O O O O O O O Si O Si O O O O O O Si Si Si O Si O Si O Si O O Si O Si Si O O O O O O O Hf O O O Hf O O O Hf O O O O Hf Hf Hf O Hf Hf Hf O Hf Hf O Hf O Hf Hf O O O Hf Hf O O O O O Hf O O O Hf O O O Hf Hf O Hf O Hf Hf O O O O O O O O O Hf O O O O O O O O Ge O Ra O Ge O O Ge O O Ra O Ge O O Ra O O Ra", "tags": "00101011101100111000011000001111010101111000110011001100011111110000110021212221121112122211212111211121221221111212221222212111111222112222121211111111111111111111", "positions_angstrom": [[1.993, 1.491, 9.023], [4.124, 2.274, 7.626], [2.291, 8.908, 12.458], [9.264, 4.665, 6.102], [8.88, 9.219, 10.416], [5.684, 2.677, 5.595], [4.9, 8.932, 9.266], [3.956, 4.117, 11.179], [8.049, 1.16, 10.247], [8.797, 4.752, 7.656], [7.52, 8.618, 12.572], [1.015, 5.701, 9.799], [2.145, 7.383, 8.086], [10.11, 0.345, 8.778], [5.825, 6.095, 9.745], [10.198, 8.553, 12.655], [3.624, 3.39, 9.817], [0.971, 0.713, 8.015], [4.201, 2.12, 6.02], [4.209, 0.537, 5.658], [8.827, 8.846, 6.111], [4.745, 3.048, 12.058], [8.66, 10.443, 9.367], [0.707, 1.694, 6.733], [6.186, 9.282, 6.091], [2.077, 8.446, 6.853], [9.853, 7.606, 6.421], [4.667, 9.713, 6.479], [4.94, 1.567, 12.697], [4.913, 8.412, 12.358], [5.169, 7.345, 8.849], [4.698, 5.464, 10.736], [0.854, 7.152, 9.051], [8.908, 4.091, 11.659], [7.365, 2.613, 7.725], [6.571, 4.905, 8.931], [4.688, 10.034, 8.067], [3.578, 9.087, 10.204], [1.172, 6.517, 12.316], [0.866, 8.198, 10.294], [3.917, 0.434, 12.132], [10.065, 7.369, 8.047], [2.804, 2.816, 5.447], [7.881, 3.848, 8.643], [6.417, 1.049, 12.303], [7.928, 1.343, 11.87], [1.689, 9.894, 7.458], [1.978, 3.761, 7.724], [0.023, 4.193, 11.72], [6.738, 6.881, 10.836], [3.549, 8.567, 6.178], [7.71, 10.076, 8.115], [3.696, 9.369, 11.803], [1.186, 5.215, 11.351], [2.926, 2.761, 8.593], [8.186, 3.61, 5.428], [1.425, 3.113, 6.339], [6.119, 9.321, 10.289], [8.907, 9.259, 12.043], [8.912, 0.271, 12.574], [6.327, 8.27, 11.55], [8.579, 3.817, 10.076], [4.767, 1.696, 14.277], [1.033, 8.071, 11.905], [9.304, 6.249, 5.685], [7.235, 2.443, 6.103], [7.643, 9.903, 6.504], [7.726, 0.898, 5.812], [8.258, 5.312, 12.474], [2.544, 4.495, 11.852], [0.268, 4.088, 5.768], [0.856, 7.983, 5.87], [8.058, 4.174, 24.783], [6.616, 3.939, 14.207], [1.514, 2.422, 24.407], [7.504, 4.208, 17.326], [8.056, 0.675, 24.779], [0.042, 9.423, 23.022], [9.429, 7.672, 23.308], [3.749, 1.925, 18.993], [4.916, 8.83, 16.774], [0.04, 2.424, 23.02], [5.261, 8.008, 18.508], [0.039, 3.874, 17.335], [9.162, 7.638, 21.103], [2.765, 9.43, 22.824], [3.911, 7.745, 21.254], [1.514, 9.423, 24.41], [1.515, 5.921, 24.403], [6.765, 5.922, 24.411], [0.593, 1.019, 17.644], [2.703, 2.28, 20.705], [4.18, 7.674, 23.306], [2.581, 9.309, 20.686], [2.809, 7.675, 24.776], [7.756, 9.344, 20.642], [7.729, 5.925, 20.766], [9.952, 7.278, 17.338], [6.761, 2.422, 24.408], [3.992, 0.669, 21.237], [7.765, 2.435, 20.728], [-0.199, 4.18, 19.336], [0.366, 0.674, 24.836], [1.187, 9.323, 19.05], [2.809, 4.172, 24.774], [9.428, 0.673, 23.308], [0.036, 0.568, 19.539], [5.617, 7.676, 24.836], [5.29, 2.422, 23.018], [6.662, 0.655, 21.07], [9.194, 0.765, 21.128], [9.246, 4.103, 21.156], [5.245, 0.614, 19.624], [2.767, 5.924, 22.82], [1.393, 7.661, 20.862], [5.293, 5.924, 23.021], [4.176, 0.672, 23.308], [0.368, 4.175, 24.833], [6.704, 4.22, 20.617], [8.016, 9.423, 22.825], [6.764, 9.423, 24.408], [9.426, 4.173, 23.308], [8.059, 7.673, 24.781], [8.434, 6.008, 16.989], [0.368, 7.67, 24.834], [2.782, 6.149, 20.625], [-0.074, 7.683, 19.337], [7.438, 6.662, 15.108], [6.537, 9.676, 18.932], [1.06, 2.308, 15.253], [6.568, 2.065, 18.939], [8.015, 5.923, 22.825], [0.043, 5.922, 23.014], [5.616, 4.173, 24.833], [8.923, 5.799, 19.127], [8.963, 2.414, 18.989], [4.18, 4.172, 23.304], [5.614, 0.672, 24.834], [2.762, 2.418, 22.821], [2.807, 0.674, 24.784], [0.976, 2.685, 19.86], [8.012, 2.426, 22.824], [1.494, 0.531, 20.917], [5.295, 9.424, 23.015], [4.138, 3.986, 15.78], [5.476, 3.072, 15.236], [8.769, 1.693, 16.385], [1.565, 4.837, 15.237], [3.487, 4.189, 20.976], [7.642, 2.483, 17.53], [6.179, 2.003, 16.454], [6.842, 6.993, 17.699], [7.87, 5.204, 14.251], [3.942, 9.57, 19.177], [9.193, 9.436, 19.234], [7.36, 9.336, 16.112], [3.862, 6.565, 18.95], [-0.034, 2.249, 16.567], [8.455, 2.743, 12.384], [1.12, 5.665, 19.451], [2.983, 0.244, 16.71], [6.641, 7.573, 20.444], [9.304, 4.919, 15.19], [4.956, 4.284, 18.376]]}, "run_times": ["melt and quench of 2 cells with the learned potential PET-MAD, 64 runs (164 atoms): 2,034 to 4,594 s each on 4 vCPUs (AMD EPYC, Intel Xeon).", "r²SCAN relaxation, 128 runs (164 atoms): 271 to 3,019 s each on 16 vCPUs (AMD EPYC, Intel Xeon).", "HSE06 single point, 4 runs (164 atoms): 438 to 837 s each on 16 vCPUs (AMD EPYC, Intel Xeon)."]}